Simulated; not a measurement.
{"material": "amorphous SiO₂/largely crystalline HfO₂ with an oxide layer of 50% Be and 50% Ho, at 10.9×10¹⁴ cations/cm²", "family": "thinner and thicker dipole layers between amorphous silica and largely crystalline hafnia", "design": {"dopant": "Ho", "codopant": "Be", "share": 50, "cations": 12}, "added_cations_1e14_per_cm2": {"Be": 5.44, "Ho": 5.44}, "method": "Learned potentials made this structure. NEP89 quenched the two films, and PET-MAD relaxed them, and then, with every mass set to 25 u, melted the middle of the stack at 5000 K, held it at 3200 K for 4.5 ps, cooled it to 1400 K in 9 ps and then to 100 K, and relaxed it. r²SCAN in our DFT code at 500 eV (PAW, Γ point, dipole correction) then relaxed it for up to 12 steps, towards 0.12 eV/Å. Atoms tagged 0 stayed where the potentials put them, and those tagged 2 moved as one body. The undoped stacks' and crystalline oxides' values were calculated beforehand in our DFT code, with the same PAW files. A threshold shift is the vacuum step of a blank, which is the same stack with a layer of HfO₂, less this stack's. The learned potential is poor for open 4f shells, so it melted Y in place of Ho, and only the DFT relaxation tells the two apart. There Ho is trivalent, with its 4f electrons held in the core, so their levels are left out of the gap. The blank's layer has as many cations as this one. What HSE06 adds to the blank is taken from a blank with eight. No cell was tested for whether bonds still join the silica to the hafnia.", "check_against_measurements": "At this dose the method failed its check. With La, Al and Y, mean shifts from the blank were 0.37 V off, where predicting no shift gives 0.29, though the three came out in the measured order. From the stack with no layer, which wasn't the check's zero, they were 0.20 V off. The measured values were interpolated or scaled from other doses, and the other elements and quantities are unchecked at this one. No measured shift was compared for Be. No measured shift was compared for Ho.", "limits": "There is no silicon channel, gate metal or fixed charge, and the layer was put at the interface by hand. The potentials have no explicit long-range electrostatics. PET-MAD's energies favour large dipoles more than r²SCAN's do, so it probably exaggerates differences between layers. The slab's free faces can set its gap. The melt's height is fixed by an assumed volume for each oxide, which the added thickness mostly repeats.", "note": "This is one small glass. Its step scatters from glass to glass by 0.6 to 1.2 V, depending on the layer, so only the mean of many is a prediction. A state's shares are as our DFT code divides it among the atoms, and another division would give other shares.", "caution": "Some of these results are doubtful; see the notes after them.", "zero_of_the_shifts": "The blank only adds HfO₂ to HfO₂, which should shift nothing, yet its vacuum step lies 0.41 ± 0.05 V from that of the stack with no layer, for an unknown cause. So the zero of these shifts is unsure by about that much, and those from the blank were mostly more negative than the measured ones. This layer's mean shift is negative from the blank and positive from the stack with no layer, so the calculation doesn't show which way it moves a threshold.", "threshold_shift_of_all_cells_V": {"mean": -0.375, "standard_error": 0.075, "cells": 128, "mean_from_the_stack_with_no_layer": 0.035}, "r2SCAN": {"vacuum_step_hafnia_less_silica_eV": -2.216, "slab_gap_eV": 3.748, "highest_filled_state_shares": {"Si": 0.02, "O": 0.96, "Hf": 0.02, "Ho": 0.0, "Be": 0.01}, "lowest_empty_state_shares": {"Si": 0.0, "O": 0.49, "Hf": 0.49, "Ho": 0.01, "Be": 0.0}, "threshold_shift_V": 0.713, "largest_force_left_eV_per_angstrom": 0.075, "dopants": {"Be": {"effective_coordination_number": 3.51, "oxygen_bond_angstrom": 1.595, "share_of_its_oxygens_on_Si": 0.43, "share_of_its_oxygens_on_Hf": 0.21}, "Ho": {"effective_coordination_number": 5.62, "oxygen_bond_angstrom": 2.285, "share_of_its_oxygens_on_Si": 0.3, "share_of_its_oxygens_on_Hf": 0.59}}, "Si_O_Si_bridges": 41, "oxygens_on_one_Si": 14, "O_O_bonds": 0}, "structure_from_the_learned_potentials": {"cell_angstrom": [10.5, 10.5, 29.0], "elements": "Si O O Si O O Si O O O O O O O O O O O Si Si O Si O O O O Si Si O O Si O O Si Si O Si O Si Si O O O O Si Si O O O O O O O Si Si O O O Si Si Si O O Si O O O Si O O O Si O O O O Hf O O O O Hf O O O O Hf O O O O O O Hf O Hf O O Hf O O O O Hf Hf Hf Hf Hf O Hf Hf Hf Hf O Hf Hf Hf O Hf O O O O Hf O Hf O O O O O O O O O O Hf O O Hf O Hf O O Ho Ho Be O O O O O O Ho O Be O O Ho Be O O Ho O Ho Be O Be Be O O", "tags": "001001101000110110010000100110111011001001111000011011011100100101110101111211211112112222121222212212221121211121221122111221112212122211222112111111111111111111111111111", "positions_angstrom": [[9.808, 4.388, 5.966], [6.827, 3.411, 7.76], [6.579, 8.542, 14.968], [0.954, 9.727, 6.414], [6.502, 7.398, 5.418], [4.959, 7.084, 9.823], [2.987, 4.498, 9.163], [2.878, 5.903, 8.322], [8.56, 7.483, 9.78], [0.759, 0.532, 5.428], [5.803, 4.938, 5.97], [9.678, 7.114, 7.422], [6.442, 6.451, 12.348], [8.209, 1.755, 11.587], [9.866, 4.404, 7.581], [2.985, 8.441, 9.085], [9.372, 3.352, 12.908], [4.779, 7.23, 7.255], [6.358, 0.833, 6.402], [1.246, 0.412, 12.126], [8.28, 4.0, 5.572], [10.03, 7.358, 5.858], [0.396, 3.266, 5.474], [7.738, 0.859, 7.301], [6.216, 4.532, 10.171], [0.888, 8.255, 5.733], [6.811, 3.658, 6.164], [0.63, 10.037, 14.836], [1.49, 9.893, 10.869], [4.859, 0.7, 7.118], [0.037, 4.28, 9.048], [4.08, 4.485, 13.176], [6.787, 10.004, 10.925], [3.263, 0.778, 7.552], [5.875, 3.36, 9.086], [3.182, 4.77, 10.736], [3.914, 7.117, 8.598], [10.159, 9.804, 7.436], [7.424, 0.85, 10.374], [6.037, 6.415, 6.613], [4.265, 3.652, 8.579], [1.493, 5.035, 12.845], [6.349, 1.897, 9.688], [1.567, 3.758, 8.919], [3.01, 5.292, 12.262], [0.844, 1.93, 6.279], [7.196, 6.24, 7.772], [6.655, 10.052, 5.421], [10.175, 5.834, 5.292], [10.228, 7.269, 11.942], [0.033, 5.73, 9.784], [2.39, 1.992, 6.842], [1.607, 0.66, 15.523], [2.838, 9.783, 9.953], [7.415, 8.677, 5.815], [0.259, 10.351, 13.279], [9.709, 3.314, 10.068], [3.067, 0.686, 9.149], [9.21, 0.554, 7.948], [8.287, 7.394, 8.19], [9.691, 2.591, 11.51], [6.299, 2.237, 5.557], [8.869, 8.301, 5.171], [4.242, 0.549, 12.301], [10.222, 1.77, 7.478], [8.443, 5.382, 11.335], [4.046, 9.918, 11.072], [6.862, 5.052, 11.574], [7.6, 8.695, 7.457], [8.807, 0.522, 9.507], [2.43, 9.941, 7.082], [9.476, 6.492, 10.745], [6.373, 5.105, 20.133], [2.897, 2.774, 16.441], [6.107, 2.27, 19.582], [6.249, 8.873, 23.818], [1.06, 2.301, 16.854], [0.443, 0.51, 17.842], [2.75, 8.875, 23.82], [9.752, 5.176, 20.183], [9.676, 0.134, 20.191], [7.869, 0.879, 19.609], [6.188, 10.246, 20.144], [4.495, 6.47, 21.816], [8.565, 4.676, 15.302], [8.407, 2.33, 18.401], [4.493, 2.472, 23.392], [9.747, 6.434, 23.777], [0.997, 9.194, 22.007], [2.747, 3.621, 23.829], [6.642, 3.815, 12.623], [6.244, 1.179, 23.763], [2.783, 5.255, 20.048], [2.747, 10.31, 22.286], [0.989, 1.224, 21.807], [6.249, 10.31, 22.29], [4.493, 1.219, 21.806], [2.675, 6.171, 15.352], [9.748, 10.314, 22.293], [9.749, 8.877, 23.824], [8.179, 5.25, 18.042], [4.498, 9.192, 22.001], [7.997, 1.223, 21.81], [4.499, 7.726, 23.396], [0.987, 4.648, 19.433], [9.771, 5.87, 16.534], [0.994, 2.472, 23.397], [1.096, 6.896, 13.375], [6.242, 3.621, 23.819], [0.981, 0.841, 19.715], [8.003, 6.543, 19.646], [9.571, 8.861, 17.563], [8.0, 7.726, 23.397], [6.273, 7.424, 18.956], [6.245, 5.061, 22.296], [2.746, 5.061, 22.302], [4.622, 6.132, 19.329], [0.644, 4.622, 17.476], [0.998, 7.728, 23.402], [9.745, 1.182, 23.767], [10.121, 6.52, 14.698], [4.956, 4.722, 17.967], [4.954, 2.586, 14.538], [9.747, 5.064, 22.303], [8.0, 6.472, 21.815], [2.547, 7.757, 16.414], [10.065, 2.597, 15.636], [6.661, 3.098, 16.491], [7.998, 3.946, 22.01], [8.001, 9.195, 22.004], [3.771, 7.375, 18.012], [2.747, 6.433, 23.773], [9.225, 8.01, 19.305], [2.743, 1.179, 23.758], [0.996, 3.948, 22.015], [6.25, 6.43, 23.767], [4.667, 0.874, 19.64], [2.773, 0.102, 20.1], [4.492, 3.943, 22.004], [7.995, 2.475, 23.397], [9.744, 3.623, 23.829], [6.761, 3.804, 18.419], [3.932, 9.12, 15.963], [0.993, 6.475, 21.819], [5.527, 8.26, 11.448], [4.152, 4.521, 15.52], [7.766, 2.735, 12.893], [1.296, 2.687, 19.099], [7.902, 10.166, 17.914], [5.064, 10.13, 13.364], [6.13, 5.488, 15.354], [4.621, 0.375, 17.786], [3.044, 6.935, 12.43], [5.775, 8.876, 17.182], [1.439, 8.616, 14.749], [6.083, 9.894, 14.5], [0.639, 7.564, 17.248], [2.686, 0.69, 12.853], [8.374, 1.242, 16.325], [5.025, 3.18, 12.987], [4.802, 1.98, 11.986], [8.497, 7.482, 16.644], [3.872, 0.855, 15.649], [0.552, 1.746, 11.568], [7.57, 6.762, 14.396], [9.144, 3.318, 14.524], [9.737, 9.963, 15.686], [6.311, 2.125, 15.083], [7.103, 4.378, 15.69], [7.757, 2.272, 14.388], [6.265, 0.541, 15.56]]}, "structure_after_r2SCAN": {"cell_angstrom": [10.5, 10.5, 29.0], "elements": "Si O O Si O O Si O O O O O O O O O O O Si Si O Si O O O O Si Si O O Si O O Si Si O Si O Si Si O O O O Si Si O O O O O O O Si Si O O O Si Si Si O O Si O O O Si O O O Si O O O O Hf O O O O Hf O O O O Hf O O O O O O Hf O Hf O O Hf O O O O Hf Hf Hf Hf Hf O Hf Hf Hf Hf O Hf Hf Hf O Hf O O O O Hf O Hf O O O O O O O O O O Hf O O Hf O Hf O O Ho Ho Be O O O O O O Ho O Be O O Ho Be O O Ho O Ho Be O Be Be O O", "tags": "001001101000110110010000100110111011001001111000011011011100100101110101111211211112112222121222212212221121211121221122111221112212122211222112111111111111111111111111111", "positions_angstrom": [[9.808, 4.388, 5.966], [6.827, 3.411, 7.76], [6.436, 8.257, 14.908], [0.954, 9.727, 6.414], [6.502, 7.398, 5.418], [4.938, 7.082, 9.833], [2.982, 4.489, 9.136], [2.878, 5.903, 8.322], [8.515, 7.44, 9.789], [0.759, 0.532, 5.428], [5.803, 4.938, 5.97], [9.678, 7.114, 7.422], [6.353, 6.33, 12.332], [8.156, 1.687, 11.507], [9.866, 4.404, 7.581], [2.952, 8.409, 9.013], [9.302, 3.211, 12.883], [4.779, 7.23, 7.255], [6.358, 0.833, 6.402], [1.192, 0.283, 12.064], [8.28, 4.0, 5.572], [10.03, 7.358, 5.858], [0.396, 3.266, 5.474], [7.738, 0.859, 7.301], [6.198, 4.467, 10.151], [0.888, 8.255, 5.733], [6.811, 3.658, 6.164], [0.502, 9.732, 14.704], [1.45, 9.824, 10.772], [4.859, 0.7, 7.118], [0.026, 4.238, 9.043], [4.012, 4.281, 13.15], [6.743, 9.94, 10.873], [3.263, 0.778, 7.552], [5.853, 3.314, 9.058], [3.234, 4.706, 10.7], [3.914, 7.117, 8.598], [10.159, 9.804, 7.436], [7.377, 0.784, 10.312], [6.037, 6.415, 6.613], [4.265, 3.652, 8.579], [1.432, 4.796, 12.689], [6.307, 1.831, 9.627], [1.563, 3.743, 8.91], [2.975, 5.123, 12.233], [0.844, 1.93, 6.279], [7.196, 6.24, 7.772], [6.655, 10.052, 5.421], [10.175, 5.834, 5.292], [10.162, 7.191, 11.93], [-0.013, 5.679, 9.789], [2.39, 1.992, 6.842], [1.492, 0.324, 15.417], [2.814, 9.731, 9.893], [7.415, 8.677, 5.815], [0.199, 10.132, 13.159], [9.703, 3.245, 10.045], [3.079, 0.661, 9.15], [9.21, 0.554, 7.948], [8.287, 7.394, 8.19], [9.654, 2.498, 11.472], [6.299, 2.237, 5.557], [8.869, 8.301, 5.171], [4.189, 0.402, 12.243], [10.222, 1.77, 7.478], [8.393, 5.311, 11.348], [4.005, 9.778, 11.024], [6.813, 4.952, 11.561], [7.6, 8.695, 7.457], [8.785, 0.454, 9.492], [2.43, 9.941, 7.082], [9.413, 6.424, 10.734], [6.21, 4.654, 19.955], [2.779, 2.422, 16.315], [5.951, 1.819, 19.416], [6.076, 8.366, 23.615], [0.944, 1.931, 16.716], [0.255, 0.083, 17.656], [2.578, 8.368, 23.617], [9.574, 4.684, 20.003], [9.505, -0.342, 19.992], [7.691, 0.418, 19.412], [5.995, 9.783, 19.933], [4.323, 5.963, 21.613], [8.425, 4.367, 15.202], [8.252, 1.894, 18.248], [4.321, 1.965, 23.189], [9.574, 5.927, 23.574], [0.825, 8.687, 21.804], [2.575, 3.113, 23.626], [6.591, 3.698, 12.593], [6.072, 0.672, 23.56], [2.643, 4.786, 19.871], [2.575, 9.802, 22.083], [0.817, 0.717, 21.604], [6.077, 9.803, 22.087], [4.321, 0.712, 21.603], [2.561, 5.83, 15.269], [9.576, 9.807, 22.09], [9.576, 8.37, 23.622], [8.025, 4.836, 17.873], [4.326, 8.685, 21.798], [7.825, 0.716, 21.608], [4.326, 7.219, 23.193], [0.835, 4.192, 19.294], [9.678, 5.498, 16.399], [0.822, 1.965, 23.194], [1.002, 6.63, 13.296], [6.07, 3.114, 23.616], [0.814, 0.367, 19.516], [7.845, 6.113, 19.459], [9.435, 8.485, 17.4], [7.828, 7.219, 23.194], [6.128, 6.995, 18.801], [6.073, 4.553, 22.093], [2.574, 4.554, 22.099], [4.473, 5.717, 19.149], [0.531, 4.22, 17.349], [0.826, 7.221, 23.199], [9.573, 0.674, 23.564], [10.053, 6.134, 14.589], [4.804, 4.311, 17.803], [4.844, 2.31, 14.438], [9.575, 4.557, 22.1], [7.828, 5.965, 21.612], [2.433, 7.429, 16.286], [9.924, 2.255, 15.54], [6.557, 2.772, 16.349], [7.826, 3.439, 21.807], [7.829, 8.688, 21.801], [3.662, 7.019, 17.864], [2.575, 5.926, 23.57], [9.089, 7.554, 19.113], [2.571, 0.672, 23.555], [0.824, 3.44, 21.812], [6.078, 5.923, 23.564], [4.493, 0.446, 19.454], [2.605, -0.384, 19.899], [4.32, 3.436, 21.802], [7.823, 1.967, 23.194], [9.572, 3.116, 23.626], [6.625, 3.373, 18.279], [3.806, 8.796, 15.805], [0.821, 5.968, 21.616], [5.554, 8.202, 11.449], [4.036, 4.194, 15.459], [7.69, 2.585, 12.814], [1.132, 2.228, 18.952], [7.732, 9.749, 17.718], [4.979, 9.936, 13.298], [6.001, 5.207, 15.312], [4.466, 0.006, 17.597], [2.967, 6.748, 12.468], [5.601, 8.516, 17.049], [1.306, 8.315, 14.64], [5.971, 9.619, 14.442], [0.524, 7.228, 17.114], [2.634, 0.548, 12.809], [8.245, 0.874, 16.162], [4.952, 2.996, 12.928], [4.77, 1.817, 11.901], [8.392, 7.096, 16.467], [3.757, 0.533, 15.482], [0.5, 1.633, 11.555], [7.43, 6.47, 14.358], [9.023, 3.026, 14.458], [9.585, 9.618, 15.506], [6.208, 1.839, 14.968], [6.98, 4.103, 15.633], [7.654, 1.975, 14.254], [6.154, 0.271, 15.468]]}, "notes_on_the_results": {"known_limit": "Where our DFT code holds a lanthanide's 4f shell in the core, it uses pslibrary's PAW files with an added f projector. That projector was set by agreement with VASP, so a repeat in VASP isn't wholly independent. "}, "run_times": ["melt and quench of 2 cells with the learned potential PET-MAD, 64 runs (171 atoms): 2,297 to 5,352 s each on 4 vCPUs (AMD EPYC, Intel Xeon).", "r²SCAN relaxation in our DFT code, 128 runs (171 atoms): 134 to 730 s each on 16 vCPUs (AMD EPYC, Intel Xeon).", "HSE06 single point in our DFT code, 4 runs (171 atoms): 404 to 484 s each on 16 vCPUs (AMD EPYC)."]}